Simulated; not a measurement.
{"material": "SrIrIn2", "space_group": "Cmcm (63)", "method": "Plane-wave PAW DFT in our DFT code, on a perfect, fully ordered crystal, which may really be disordered, or stable only at another pressure or temperature. The main method, r²SCAN, relaxed it at 0 K within its space group, and searched its primitive cell for a lower electronic or magnetic state. Its Fermi surface is in r²SCAN, PBEsol, LAK (the meta-GGA of Lebeda, Aschebrock and Kümmel), HSE06 and r²SCAN with spin–orbit coupling, all from that structure and any moments, with no further search. Spin–orbit coupling is left out unless it's named. The interpolated bands were cut into sheets at a row of energies, for a thermal mean at 295 K, and Chambers's formula was summed over the electrons' semiclassical orbits on them, without magnetic breakdown. Except in any section on phonons, the scattering isn't calculated. Every state is assumed to have either the same mean free path λ or the same relaxation time, whose size then cancels from the weak-field Hall coefficient. In r²SCAN, PBEsol, LAK, HSE06 and r²SCAN with spin–orbit coupling the sheets are the program's coarser ones, since the run with the usual ones failed. The Hall tensors for assumed scattering in r²SCAN, PBEsol, LAK, HSE06 and r²SCAN with spin–orbit coupling, at 295 K, and any bands' parts of them, come instead from further runs, in which our own code summed the weak-field limit of Chambers's formula over the sheets' triangles, with no orbits. Those sheets were cut at the usual accuracy, though in HSE06 and r²SCAN with spin–orbit coupling without the program's optional refinement.", "definitions": "The Hall tensor R is that of E = (R B) × J, and is negative for electrons. Its mean is a third of its trace. The Hall density is 1/|eR|, from that mean, and counts the carriers only for a single round pocket. ρλ is the resistivity times an equal path, and its mean is that of the mean conductivity. The Hall mobility is the size of the mean R over the mean resistivity, so in an anisotropic metal it mixes directions. It's left out where the anisotropy is extreme, or puts it above the mobility for every choice of axes. The ballistic conductance is per area of the named plane. x lies along a, y in the plane of a and b, and z at right angles to both.", "tests": "Our tests, as shares of a Hall tensor's largest component (or of 0.5e-10 m³/C, if that is more), for assumed scattering: in the main method, finer meshes and sheets moved about 4,000 metals' tensors at 0 K by a median 0.3%, about one in 100 by over 10%, and the worst by 56%. Our own sum over the triangles stands in for the orbits where the usual sheets failed, where ρλ differs over tenfold between directions, or where the tensors at 0 and 295 K lie very far apart. In PBEsol, VASP with BoltzTraP2 repeated 131 cells of up to 8 atoms within a median 2.5% for equal paths and 5% for equal times, though a tenth were over about 20% off, and the worst 73%. The finer settings moved the mean transverse magnetoresistance at 100 T nm by a median 0.3% of itself and up to 20%, where it's over 0.001%. HSE06's k-mesh is twice as coarse as the others', and neither it nor the phonons' meshes were tested.", "lab_check": "Our Hall coefficients missed their lab check, which was fixed beforehand for equal paths. In 15 nonmagnetic compounds at room temperature, two of them silicides and none an aluminide, the main method's differed from the measured ones by a median 59%, with one sign wrong, and 5 of 14 elements' signs were wrong too. For equal times the compounds' differed by 57%, with no sign wrong. With the phonons' own scattering they differed by 39%, with no sign wrong, in the 14 that gave a value. Most of the measurements are of films or were read off figures, and three doubtful ones were left out. Other studies of three of our worst misses, which we looked for only afterwards, differ from those used by up to tenfold and lie nearer to ours, so these figures may overstate our errors up to twofold.", "series": ["Crystals in Cmcm with 4 In, 2 Ir and 2 X in the primitive cell: Hall coefficients", "Crystals in Cmcm with 4 In, 2 Sr and 2 X in the primitive cell: Hall coefficients"], "doubts": ["Some of these results are doubtful; see the notes after them."], "with_the_phonons'_scattering": "Its phonons weren't calculated, so its stability is unchecked too.", "Hall_coefficient_at_295_K_for_assumed_scattering_1e-10_m3_C": {"r²SCAN": {"equal_mean_free_paths": {"field along a": -5.65, "field along b": 0.641, "field along c": 2.31, "mean": -0.901}, "equal_relaxation_times": {"field along a": -1.76, "field along b": 1.86, "field along c": 1.59, "mean": 0.563}}, "PBEsol": {"equal_mean_free_paths": {"field along a": -4.77, "field along b": 0.694, "field along c": 1.75, "mean": -0.774}, "equal_relaxation_times": {"field along a": -1.91, "field along b": 1.52, "field along c": 1.2, "mean": 0.269}}, "LAK": {"equal_mean_free_paths": {"field along a": -4.63, "field along b": 0.663, "field along c": 2.37, "mean": -0.534}, "equal_relaxation_times": {"field along a": -1.27, "field along b": 1.81, "field along c": 1.48, "mean": 0.671}}, "HSE06": {"equal_mean_free_paths": {"field along a": -7.95, "field along b": 1.17, "field along c": 1.77, "mean": -1.67}, "equal_relaxation_times": {"field along a": -2.68, "field along b": 1.94, "field along c": 1.57, "mean": 0.277}}, "r²SCAN with spin–orbit coupling": {"equal_mean_free_paths": {"field along a": -4.64, "field along b": 1.34, "field along c": 1.27, "mean": -0.675}, "equal_relaxation_times": {"field along a": 0.509, "field along b": 2.98, "field along c": 1.24, "mean": 1.58}}}, "its_mean_for_equal_paths": {"sign": "All 5 methods with a value have it negative, though they share that assumption.", "range_across_methods_1e-10_m3_C": 1.14, "as_percent_of_their_mean_size": 120.0, "equal_times_give_the_opposite_sign_in": ["r²SCAN", "PBEsol", "LAK", "HSE06", "r²SCAN with spin–orbit coupling"]}, "by_band_in_r²SCAN_for_equal_paths": {"about": "The bands near the Fermi level, upwards in energy, but for those with next to no part. Two that a screw axis sticks together on a face of the zone count as one.", "bands": [{"percent_of_the_conductivity": 16.3, "part_of_the_mean_Hall_coefficient_1e-10_m3_C": 2.33}, {"percent_of_the_conductivity": 66.3, "part_of_the_mean_Hall_coefficient_1e-10_m3_C": -1.37}, {"percent_of_the_conductivity": 17.5, "part_of_the_mean_Hall_coefficient_1e-10_m3_C": -1.86}]}, "magnetoresistance": {"about": "The rise of the resistivity in a field, in % and to no finer than 0.001, for equal paths. It depends only on the field times the path. A mean is over fields and currents along x, y and z. These values have no lab check.", "transverse_mean": {"r²SCAN": {"100 T nm": 2.3, "1000 T nm": 53.0}, "PBEsol": {"100 T nm": 2.5, "1000 T nm": 56.0}, "LAK": {"100 T nm": 2.3, "1000 T nm": 53.0}, "HSE06": {"100 T nm": 2.2, "1000 T nm": 55.0}, "r²SCAN with spin–orbit coupling": {"100 T nm": 2.0, "1000 T nm": 58.0}}, "longitudinal_mean": {"r²SCAN": {"100 T nm": 0.81, "1000 T nm": 16.0}, "PBEsol": {"100 T nm": 0.87, "1000 T nm": 17.0}, "LAK": {"100 T nm": 0.81, "1000 T nm": 16.0}, "HSE06": {"100 T nm": 0.77, "1000 T nm": 15.0}, "r²SCAN with spin–orbit coupling": {"100 T nm": 0.63, "1000 T nm": 14.0}}, "in_r²SCAN_at_100_T_nm": {"field along x": {"current along x": 0.5, "current along y": 3.2, "current along z": 2.2}, "field along y": {"current along x": 1.3, "current along y": 1.3, "current along z": 4.3}, "field along z": {"current along x": 0.6, "current along y": 2.0, "current along z": 0.63}}}, "Fermi_surface": {"r²SCAN": {"rho_lambda_1e-16_ohm_m2": {"along a": 13.2, "along b": 34.8, "along c": 14.6, "mean": 17.4}, "mean_speed_1e5_m_s": 6.13, "ballistic_conductance_1e15_S_m2": {"(001)": 0.463, "(100)": 0.511, "(010)": 0.257, "(110)": 0.488, "(101)": 0.502, "(011)": 0.422, "(111)": 0.483}}, "PBEsol": {"rho_lambda_1e-16_ohm_m2": {"along a": 13.1, "along b": 32.4, "along c": 15.2, "mean": 17.3}, "mean_speed_1e5_m_s": 5.73, "ballistic_conductance_1e15_S_m2": {"(001)": 0.449, "(100)": 0.513, "(010)": 0.267, "(110)": 0.491, "(101)": 0.501, "(011)": 0.417, "(111)": 0.484}}, "LAK": {"rho_lambda_1e-16_ohm_m2": {"along a": 13.1, "along b": 36.1, "along c": 14.7, "mean": 17.5}, "mean_speed_1e5_m_s": 6.21, "ballistic_conductance_1e15_S_m2": {"(001)": 0.459, "(100)": 0.512, "(010)": 0.251, "(110)": 0.488, "(101)": 0.502, "(011)": 0.417, "(111)": 0.483}}, "HSE06": {"rho_lambda_1e-16_ohm_m2": {"along a": 13.0, "along b": 33.5, "along c": 14.8, "mean": 17.2}, "mean_speed_1e5_m_s": 7.15, "ballistic_conductance_1e15_S_m2": {"(001)": 0.464, "(100)": 0.518, "(010)": 0.262, "(110)": 0.495, "(101)": 0.507, "(011)": 0.425, "(111)": 0.489}}, "r²SCAN with spin–orbit coupling": {"rho_lambda_1e-16_ohm_m2": {"along a": 13.7, "along b": 39.9, "along c": 16.1, "mean": 18.7}, "mean_speed_1e5_m_s": 5.48, "ballistic_conductance_1e15_S_m2": {"(001)": 0.416, "(100)": 0.482, "(010)": 0.232, "(110)": 0.459, "(101)": 0.476, "(011)": 0.381, "(111)": 0.458}}}, "at_0_K": {"Hall_coefficient_1e-10_m3_C": {"r²SCAN": {"equal_mean_free_paths": {"field along a": -8.15, "field along b": 0.026, "field along c": 2.22, "mean": -1.97}, "equal_relaxation_times": {"field along a": -2.81, "field along b": 1.67, "field along c": 1.61, "mean": 0.155}}}, "largest_change_of_a_component_with_finer_meshes_and_sheets_in_r²SCAN": {"equal_mean_free_paths": {"1e-10_m3_C": 0.013, "percent_of_the_largest_component": 0.2}, "equal_relaxation_times": {"1e-10_m3_C": 0.004, "percent_of_the_largest_component": 0.2}}}, "copper_calculated_likewise": {"Hall_coefficient_at_295_K_1e-10_m3_C": {"with_the_phonons'_scattering": {"r²SCAN": -0.399, "PBEsol": -0.389, "RPBE": -0.477}, "equal_mean_free_paths": {"r²SCAN": -0.357, "PBEsol": -0.358, "LAK": -0.35, "HSE06": -0.375}, "equal_relaxation_times": {"r²SCAN": -0.452, "PBEsol": -0.453, "LAK": -0.444, "HSE06": -0.472}}, "transverse_magnetoresistance_at_100_T_nm_percent": {"r²SCAN": 0.027, "PBEsol": 0.027, "LAK": 0.027, "HSE06": 0.028}}, "structure_in_r²SCAN": {"conventional_cell": {"lengths_A": [4.373, 11.0752, 8.0148], "angles_deg": [90.0, 90.0, 90.0]}, "primitive_vectors_A": [[2.1865, -5.5376, 0.0], [2.1865, 5.5376, 0.0], [0.0, 0.0, 8.0148]], "fractional_sites": [["Sr", 0.9403, 0.0597, 0.25], ["Sr", 0.0597, 0.9403, 0.75], ["Ir", 0.2187, 0.7813, 0.25], ["Ir", 0.7813, 0.2187, 0.75], ["In", 0.6569, 0.3431, 0.0536], ["In", 0.3431, 0.6569, 0.5536], ["In", 0.6569, 0.3431, 0.4464], ["In", 0.3431, 0.6569, 0.9464]]}, "notes_on_the_results": {"doubts": ["In HSE06 the program warned of a possible lower state, with a gap or unpaired spins, though true metals can get that warning too. None was searched for.", "The mean Hall coefficient's sign depends on the scattering: r²SCAN's for equal paths is the opposite of that for equal times, and so may be wrong.", "In r²SCAN its bands' parts of the mean Hall coefficient for equal paths nearly cancel, so unequal scattering could change even its sign.", "In r²SCAN its ρλ differs 2.6-fold between directions, so a polycrystal's Hall coefficient can lie far from this mean."]}, "run_times": ["r²SCAN relaxation of the crystal, with a search for lower electronic states, in our DFT code (8 atoms): 331 s on 32 vCPUs (Intel Xeon).", "r²SCAN Fermi sheets at 295 K, with their orbits in a magnetic field, in our DFT code, in which at least one calculation stopped for want of memory: 89 s on 16 vCPUs (AMD EPYC 9755).", "r²SCAN Fermi sheets at 295 K, with their orbits in a magnetic field, in our DFT code (8 atoms): 102 s on 16 vCPUs (Intel Xeon).", "r²SCAN Fermi sheets at 0 K, with their orbits in a magnetic field, in our DFT code, 2 runs (8 atoms): 31 to 190 s each on 16 vCPUs (AMD EPYC, Intel Xeon).", "PBEsol Fermi sheets at 295 K, with their orbits in a magnetic field, in our DFT code, in which at least one calculation stopped for want of memory: 137 s on 16 vCPUs (Intel Xeon).", "PBEsol Fermi sheets at 295 K, with their orbits in a magnetic field, in our DFT code (8 atoms): 40 s on 16 vCPUs (Intel Xeon).", "LAK Fermi sheets at 295 K, with their orbits in a magnetic field, in our DFT code, in which at least one calculation stopped for want of memory: 99 s on 16 vCPUs (AMD EPYC 9755).", "LAK Fermi sheets at 295 K, with their orbits in a magnetic field, in our DFT code (8 atoms): 64 s on 16 vCPUs (AMD EPYC 9755).", "HSE06 Fermi sheets at 295 K, with their orbits in a magnetic field, in our DFT code, in which at least one calculation stopped for want of memory: 87 s on 16 vCPUs (AMD EPYC).", "HSE06 Fermi sheets at 295 K, with their orbits in a magnetic field, in our DFT code (8 atoms): 59 s on 16 vCPUs (Intel Xeon).", "r²SCAN with spin–orbit coupling Fermi sheets at 295 K, with their orbits in a magnetic field, in our DFT code, in which at least one calculation stopped for want of memory: 112 s on 16 vCPUs (AMD EPYC 9R45).", "r²SCAN with spin–orbit coupling Fermi sheets at 295 K, with their orbits in a magnetic field, in our DFT code (8 atoms): 124 s on 16 vCPUs (AMD EPYC).", "r²SCAN Fermi sheets at 295 K, for the sum over their triangles, in our DFT code (8 atoms): 143 s on 16 vCPUs (AMD EPYC).", "PBEsol Fermi sheets at 295 K, for the sum over their triangles, in our DFT code, 2 runs (8 atoms): 34 to 323 s each on 16 vCPUs (AMD EPYC, Intel Xeon).", "LAK Fermi sheets at 295 K, for the sum over their triangles, in our DFT code, 2 runs (8 atoms): 35 to 279 s each on 16 vCPUs (AMD EPYC).", "HSE06 Fermi sheets at 295 K, for the sum over their triangles, in our DFT code (8 atoms): 97 s on 16 vCPUs (Intel Xeon).", "r²SCAN with spin–orbit coupling Fermi sheets at 295 K, for the sum over their triangles, in our DFT code (8 atoms): 409 s on 16 vCPUs (Intel Xeon)."]}